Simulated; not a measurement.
{"formula": "Sr4MnSnO8", "space_group": "P4/mmm", "property": "band gap", "method": {"name": "HSE06, without phonons or spin–orbit coupling, but for the values that name the coupling", "program": "dft", "known_error": "In our tests on 44 magnetic insulators of 3d metals, HSE06 missed the measured gap, mostly an edge of absorption, by 0.7 eV on average, and was usually too wide."}, "notes": ["Whether the gap is direct is judged in the zone of the magnetic cell, which is twice as large as the crystal's primitive cell and folds its bands.", "That is with the moments along c, and is only an estimate, since a magnet's band edges may be other states in the two methods.", "The remaining notes are on the crystal's structure and ground state.", "r²SCAN+U can choose the wrong magnetic order, or give one to a crystal that really has none."], "structure": {"cell": {"a": 3.934, "c": 12.557}, "sites": [["Sr", "2g", 0, 0, 0.3471], ["Sr", "2h", 0.5, 0.5, 0.1386], ["Mn", "1a", 0, 0, 0], ["Sn", "1d", 0.5, 0.5, 0.5], ["O", "2e", 0, 0.5, 0.5], ["O", "2f", 0, 0.5, 0], ["O", "2g", 0, 0, 0.152], ["O", "2h", 0.5, 0.5, 0.3332]], "relaxed_in": "r²SCAN+U (U = 1.7 eV on Mn)", "starting_structure": "a calculated one, made by putting other elements into a structure from the Materials Project or the Crystallography Open Database and relaxing it with the learned potential PET-OMat"}, "values": {"band_gap_eV": 1.91, "gap_type": "direct", "least_direct_gap_eV": 1.91, "band_gap_with_spin_orbit_eV": 1.91, "sizes_of_the_largest_moments_within_atomic_spheres_μB": {"Mn": 2.64}}, "ground_state": {"method": "r²SCAN+U", "program": "dft", "energy_above_hull_meV_per_atom": 30, "band_gap_eV": 0.82, "band_gap_with_spin_orbit_eV": 0.82, "magnetic_order": "antiferromagnetic"}, "notes_on_the_results": {"notes": ["Spin–orbit coupling doesn't change the gap in r²SCAN+U on this structure, and so is taken not to change HSE06's."]}, "run_times": {"this_property": ["HSE06 single point with band energies (28 atoms, 25 k-points, bands at 6 k-points, spin-polarised): 80 s on 16 vCPUs (AMD EPYC)."]}}